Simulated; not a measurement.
{"formula": "Sc2GeO5", "space_group": "C2/c", "property": "band gap", "method": {"name": "HSE06, without phonons or spin–orbit coupling, but for the values that name the coupling", "program": "dft"}, "notes": ["Coordinates of k are in the reciprocal axes of the conventional cell."], "caution": "The crystal's structure or ground state is in some doubt; see the notes after the results.", "values": {"band_gap_eV": 6.18, "gap_type": "direct", "valence_top_at": "Γ", "conduction_bottom_at": "Γ", "least_direct_gap_eV": 6.18, "band_gap_with_spin_orbit_eV": 6.18}, "structure": {"cell": {"a": 10.918, "b": 10.491, "c": 10.654, "beta": 93.48}, "sites": [["Sc", "8f", 0.0113, 0.1405, 0.4299], ["Sc", "8f", 0.1548, 0.3512, 0.9382], ["Sc", "8f", 0.1767, 0.3152, 0.2454], ["Ge", "4e", 0, 0.8563, 0.25], ["Ge", "8f", 0.1674, 0.3938, 0.544], ["O", "4e", 0, 0.2369, 0.25], ["O", "8f", 0.0128, 0.0482, 0.6149], ["O", "8f", 0.0319, 0.3065, 0.5465], ["O", "8f", 0.1366, 0.2305, 0.7805], ["O", "8f", 0.1536, 0.4557, 0.1135], ["O", "8f", 0.1663, 0.2025, 0.0749], ["O", "8f", 0.1761, 0.4536, 0.3881], ["O", "8f", 0.1971, 0.1775, 0.3962]], "relaxed_in": "r²SCAN", "starting_structure": "a calculated one from the Materials Project"}, "ground_state": {"method": "r²SCAN", "program": "dft", "energy_above_hull_meV_per_atom": 0, "band_gap_eV": 4.94, "magnetic_order": "none"}, "notes_on_the_results": {"notes": ["The valence bands are as high at the zone-boundary point k = (1, 0, 0), to within 0.01 eV.", "Spin–orbit coupling doesn't change the gap in r²SCAN on this structure, and so is taken not to change HSE06's.", "The remaining notes are on the crystal's structure and ground state.", "Learned potentials relaxed some other structures of this formula and put them higher, and DFT didn't calculate them, so one may still be lower."], "on_the_method": {"known_error": "In our tests on 19 crystals other than halides to which it gave over 6 eV, HSE06 missed the measured gap, mostly an edge of absorption, by 0.65 eV on average, and was usually too narrow."}}, "run_times": {"this_property": ["HSE06 single point with band energies (48 atoms, 8 k-points, bands at 2 k-points): 4.0 min on 16 vCPUs (AMD EPYC).", "r²SCAN+SOC single point with band energies (48 atoms, 18 k-points, with a search for the band edges): 60 min on 16 vCPUs (AMD EPYC).", "Together these used 17 vCPU-hours.", "Of these, the runs added for a study of the band edges with spin–orbit coupling used 16 vCPU-hours."]}}